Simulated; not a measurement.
{"formula": "RbCoCrF6", "space_group": "C2/m", "property": "lattice thermal conductivity", "of": {"temperature_K": 300}, "method": {"name": "harmonic phonons by finite displacements in r²SCAN+U", "program": "Our DFT code for the forces and phonopy 4.13 for the interpolation, with our own scripts for the force constants and sums", "known_error": "In our tests of r²SCAN, 11 of 136 crystals with a measured structure had an imaginary mode, and in 7 crystals whose lowest mode was at 20i to 73i cm⁻¹, VASP's lay within 9 cm⁻¹ of it."}, "notes": ["Wavevectors q are in the reciprocal axes of the conventional cell.", "The remaining notes are on the crystal's structure and ground state.", "In our tests on five chlorides and bromides, the gap in r²SCAN with a U was up to 1.5 eV too narrow. We have tested no fluoride, whose gap may be several eV too narrow.", "r²SCAN+U can choose the wrong magnetic order, or give one to a crystal that really has none.", "With a U, an order of the d orbitals can distort a crystal far more than it really does."], "caution": "Some of these results are doubtful; see the notes after them.", "values": {"conductivity_W_per_m_K": null}, "structure": {"cell": {"a": 12.654, "b": 7.224, "c": 7.287, "beta": 124.94}, "sites": [["Rb", "4i", 0.3882, 0, 0.6457], ["Co", "4e", 0.25, 0.25, 0], ["Cr", "2a", 0, 0, 0], ["Cr", "2c", 0, 0, 0.5], ["F", "4i", 0.0596, 0, 0.3093], ["F", "4i", 0.3307, 0, 0.0737], ["F", "8j", 0.1227, 0.1894, 0.079], ["F", "8j", 0.1228, 0.1893, 0.6665]], "relaxed_in": "r²SCAN+U (U = 2.3 eV on Co and 1 eV on Cr)", "starting_structure": "a calculated one from the Materials Project"}, "ground_state": {"method": "r²SCAN+U", "program": "our DFT code", "energy_above_hull_meV_per_atom": 0, "magnetic_order": "ferrimagnetic"}, "notes_on_the_results": {"notes": ["No conductivity was calculated, since the Boltzmann equation needs every phonon to be real.", "There are imaginary modes at 4 of the 6 wavevectors that were calculated. The lowest calculated mode is 46i cm⁻¹ at the zone-boundary point q = (1, 0, 0). It has 85% of its kinetic energy on F and 14% on Co. F moves furthest. So the crystal would distort at 0 K, unless zero-point motion prevents it. Heat can make such a structure stable, which harmonic phonons can't show.", "Its d or f orbitals are ordered, and how its modes split depends on which of their states the search found.", "The remaining notes are on the crystal's structure and ground state.", "The crystal's relaxation began in space group Imma with 18 atoms in the primitive cell, and didn't keep that symmetry.", "In rougher runs, whose k-points may differ, another magnetic order lies only 2.9 meV per Co or Cr atom above the one that is given, and has a gap in r²SCAN+U that is about 0.4 eV wider."]}, "run_times": {"this_property": ["Our DFT code, r²SCAN+U single point, 147 runs (spin-polarised): from 16 s (18 atoms, 4×4×4 k-mesh) to 4.2 min (36 atoms, 32 k-points) on 16 vCPUs, summing to 2.8 h.", "Our DFT code, PBEsol+U single point, 4 runs (18 atoms, spin-polarised): from 12 s (3×3×3 k-mesh, light settings) to 37 s (48 k-points) on 4 vCPUs (Intel Xeon), summing to 84 s.", "Our DFT code, PBEsol+U search for the lowest filling of the orbitals, 2 runs (18 atoms, 2×2×2 k-mesh, spin-polarised, light settings): 13 s to 1.7 min each on 4 vCPUs (Intel Xeon).", "Our DFT code, PBEsol+U relaxation, 2 runs (18 atoms, spin-polarised): 20 s (5×5×5 k-mesh, 2 steps) and 25 s (48 k-points, 6 steps) on 16 vCPUs (Intel Xeon).", "Our DFT code, PBEsol+U single point with band energies, 2 runs (18 atoms, 5×5×5 k-mesh, spin-polarised): 22 s (bands at 47 k-points) and 30 s (bands at 89 k-points) on 16 vCPUs (Intel Xeon).", "Our DFT code, PBEsol+U DFPT permittivity and Born charges with their ground state (18 atoms, 60 k-points, further k-points of its own for the field's response, spin-polarised): 2.6 min on 16 vCPUs (AMD EPYC).", "phonopy, phonon spectrum and thermal properties from given force constants (18 atoms): 8 s on 4 vCPUs (AMD EPYC).", "phonopy, phonon density of states from given force constants (18 atoms): 4 s on 4 vCPUs (AMD EPYC).", "Together these used 46 vCPU-hours."]}}